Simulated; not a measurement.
{"formula": "Sr5Zn3", "space_group": "P4/mmm", "property": "optical response and colour of a metal", "method": {"name": "r²SCAN", "program": "dft", "known_error": "In our tests on 21 metals, its reflectance near 633 nm missed the measured one by 4 percentage points in the median, but by 19 to 28 in copper, TiN and AuAl₂, and in an earlier test by 38 in VN."}, "notes": ["The spectrum is that of independent particles, without local fields or spin–orbit coupling. The free electrons' damping isn't calculated, but taken as 0.1 eV. The transitions between bands are smeared by 0.1 eV, and their lifetimes, which would smooth peaks and dips, are left out.", "A reflectance is a flat surface's at normal incidence, and the colour is that of its mirror reflection in daylight. They and ε are means over polarisations. The film is free-standing and has that mean ε, and the sunlight is AM1.5G. The sphere is far smaller than the wavelength, and a value for a range is a mean over photon energy.", "Local fields would change ε most for light polarised perpendicular to its layers.", "The lowest plasmon is taken as the first energy at which ε₁ rises through zero with an ε₂ under 2, or under 5 if that zero is sharp. The strongest peak of energy loss can lie far higher. Over 8 eV ε₁ often grazes zero, so the plasmon can be many eV wide, and another zero could have counted. Its energy hasn't been tested against measurement."], "structure": {"cell": {"a": 3.941, "c": 18.234}, "sites": [["Sr", "1a", 0, 0, 0], ["Sr", "2g", 0, 0, 0.2079], ["Sr", "2h", 0.5, 0.5, 0.3972], ["Zn", "1b", 0, 0, 0.5], ["Zn", "2h", 0.5, 0.5, 0.1078]], "relaxed_in": "r²SCAN", "starting_structure": "a calculated one from the Alexandria database"}, "values": {"unscreened_plasma_energy_of_free_electrons_eV": 3.8, "least_unscreened_plasma_energy_over_polarisations_eV": 3.65, "polarisation_of_plasmon_and_onset": "none, as they are those of the mean ε", "lowest_plasmon_eV": 9.01, "interband_onset_eV": null, "reflectance_percent": {"450 nm": 53, "550 nm": 61, "633 nm": 69, "650 nm": 69}, "permittivity_at_633_nm": {"ε1": -9.1, "ε2": 7.8}, "interband_ε2": {"0.5 eV": 56, "0.75 eV": 32, "1 eV": 20, "1.25 eV": 15, "1.5 eV": 15, "2 eV": 7.0, "3 eV": 3.7, "5 eV": 3.6}, "plasmonic_quality_−ε1/ε2_at_633_nm": 1.2, "colour_CIELAB": {"L*": 84, "a*": 0, "b*": 9, "C*": 9}, "sunlight_absorbed_by_an_opaque_piece_percent": 34, "daylight_through_a_10_nm_film_percent": 50, "width_of_hyperbolic_range_eV": 0.0, "absorption_of_a_small_sphere_in_water_um2_per_um3": {"400 to 700 nm": 49, "700 to 1350 nm": 7.2}, "mean_interband_ε2_from_800_to_2500_nm": 25}, "ground_state": {"method": "r²SCAN", "program": "dft", "energy_above_hull_meV_per_atom": 12, "magnetic_order": "none"}, "notes_on_the_results": {"notes": ["The free electrons' plasma energy is 3.80 eV (3.9 across c and 3.7 along c). The mean ε₁ first rises through zero at 4.19 eV, but with an ε₂ of 3.5 that is too damped to count as a plasmon. With such a loss a zero counts only if its width is under a fifth of its energy, and this one's width is more than that energy. The lowest zero that is sharp, or has little loss, is the plasmon at 9.01 eV.", "Up to 8 eV, the mean ε₂ of the transitions between bands has a local peak of 4.0 at 4.5 eV. It is already over 1 at 0.3 eV, the lowest energy that is looked at, so no onset is given. A clear window, in which it stays under 1 just above the plasmon, is looked for only where the plasmon lies under 5 eV.", "Between 0.5 and 5 eV, a small sphere of it in water absorbs with its most prominent peak at 3.48 eV, where its cross-section for each volume is 90 μm² per μm³ and ε is −1.8 + 2.8i for the polarisation that absorbs most. By 5 eV that cross-section has risen further, to 116. The sphere's plasmon needs ε₁ near −3.5 and a small ε₂.", "From 3.90 eV to 4.50 eV, ε₁ is negative for one polarisation and positive for another. But to count as hyperbolic it has to be larger in size than ε₂ in both, and no such range is 0.05 eV wide. Within that stretch it comes nearest at 4.10 eV, where ε is −0.46 + 3.4i across c and 0.47 + 3.4i along c."]}, "run_times": {"this_property": ["r²SCAN single point with independent-particle optics (8 atoms, 256 k-points, 128-point k-mesh for the optics, 147 bands, k·p interpolation between the k-points): 81 s on 4 vCPUs (AMD EPYC)."]}}